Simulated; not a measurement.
{"formula": "Ca2CoAgN", "space_group": "P4/mmm", "property": "altermagnetism and spin splitting", "method": {"name": "r²SCAN", "program": "dft", "known_error": "Its classing of a given order agreed with a second analysis for all 137 antiferromagnets in our tests, so it is as sure as the calculated order and structure."}, "notes": ["In the calculated order, spins are opposed in all of the Co–Co pairs at 3.55 Å and in none at 5.06 Å. The real crystal's pattern can be another.", "The remaining notes are on the crystal's structure and ground state.", "r²SCAN can give a metal moments that are too large, or that the real one lacks, and can choose the wrong order.", "r²SCAN puts the magnetic metals Cr, Fe and Co too low in energy beside many of their compounds, so this crystal's energy above the hull may be too high."], "values": {"is_altermagnet": false, "largest_spin_moment_within_a_sphere_μB": 1.2}, "structure": {"cell": {"a": 5.062, "c": 3.553}, "sites": [["Ca", "2e", 0, 0.5, 0.5], ["Co", "1a", 0, 0, 0], ["Ag", "1c", 0.5, 0.5, 0], ["N", "1b", 0, 0, 0.5]], "relaxed_in": "r²SCAN", "starting_structure": "a calculated one from the Alexandria database"}, "ground_state": {"method": "r²SCAN", "program": "dft", "energy_above_hull_meV_per_atom": 57, "magnetic_order": "antiferromagnetic"}, "notes_on_the_results": {"notes": ["It isn't an altermagnet, since a translation takes one spin's atoms to the other's, which makes the two spins' bands the same at every k-point. None of the orders that were searched is one."]}}